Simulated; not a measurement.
{"formula": "Cu3PS4", "space_group": "P-43m", "property": "orbital make-up of the electronic states", "method": {"name": "r²SCAN, with Löwdin's projections of the states", "program": "our DFT code", "known_error": "In our tests on 61 crystals, our DFT code and VASP agreed within 0.05 eV on a centre and 1 point on a share nine times in ten, but another choice of orbitals often changes a share by 10 to 60% of itself, and typically moves a centre by 0.1 eV, or by 0.3 for an early metal's d and 0.7 for a metal's p."}, "notes": ["Our DFT code projects the states on free atoms' orbitals, made orthogonal by Löwdin's method, and our own script averages over energy, so counts and shares are approximate.", "A shell's centre is the mean energy of the middle 80% of its filled states, over all its element's atoms, and its marks are the means around their 10% and 90% points. Its count includes its share of the bonds, so a formally empty shell has one too.", "Energies are from the Fermi level, and states are counted down to −12 eV, or −17 for P 3p and S 3p. A shell may have gaps between its marks, so its centre is a mean and needn't be a level. Weight in a distant band can pull a mark far out, and the centre too.", "Densities of states are of both spins, and are converged to about 5%, except beside narrow peaks and in dips. Those at the Fermi level are averaged over about 0.1 eV, so beside a steep edge they take in its tail.", "The rest of the states lies in shells that aren't named, such as most elements' outer s, or in no orbital, as between the atoms. Most metals' empty p shells aren't projected on, so their neighbours' counts and shares take in part of that weight.", "The remaining notes are on the crystal's structure and ground state.", "r²SCAN puts Cu's and Ag's filled d levels too high, so such a compound's gap is typically 0.6 to 1.1 eV too narrow, and can close."], "structure": {"cell": {"a": 5.16}, "sites": [["Cu", "3c", 0, 0.5, 0.5], ["P", "1a", 0, 0, 0], ["S", "4e", 0.2355, 0.2355, 0.2355]], "relaxed_in": "r²SCAN", "starting_structure": "a calculated one from the Open Quantum Materials Database"}, "values": {"filled_shells": {"Cu 3d": {"electrons_per_atom": 9.7, "centre_eV": -2.42, "lower_mark_eV": -4.4, "upper_mark_eV": -1.2}, "P 3p": {"electrons_per_atom": 2.8, "centre_eV": null, "lower_mark_eV": null, "upper_mark_eV": -3.4}, "S 3p": {"electrons_per_atom": 4.7, "centre_eV": -4.73, "lower_mark_eV": -7.5, "upper_mark_eV": -1.1}}, "states_at_the_fermi_level_per_eV_per_atom": 0.019, "mean_states_per_eV_per_atom_in_ranges_from_the_fermi_level": {"−1.5 to 0 eV": 0.67, "−0.3 to 0 eV": 0.2, "0 to 0.3 eV": 0.011, "0 to 1.5 eV": 0.11}, "shares_at_the_fermi_level_percent": {"S 3p": 48, "Cu 3d": 46, "the rest": 6}, "states_at_the_fermi_level_per_eV_per_atom_of_its_element": {"Cu 3d": 0.023, "P 3p": 0.0, "S 3p": 0.018}}, "ground_state": {"method": "r²SCAN", "program": "our DFT code", "energy_above_hull_meV_per_atom": 40, "magnetic_order": "none"}, "notes_on_the_results": {"notes": ["Part of P 3p lies far down, among the s bands, which pull its lower mark down to −14.8 eV, and can pull its centre too, which comes out at −8.63 eV, so neither is given as a value.", "Within 1.5 eV of the Fermi level the density of states, per eV and atom and averaged over about 0.1 eV, is highest (1.26) at −1.30 eV. It stays above half of that from −2.18 to −0.98 eV, which reaches beyond those 1.5 eV. Within 1.5 eV of the Fermi level it is lowest (0.009) at +0.10 eV.", "The remaining notes are on the crystal's structure and ground state.", "The crystal lies 40 meV per atom above another structure of this formula, a measured one (COD 8104123) in space group Pmn2_1."]}, "run_times": {"this_property": ["Our DFT code, r²SCAN single point with density of states (8 atoms, 7×7×7 k-mesh, 13×13×13 k-mesh for the density of states): 20 s on 4 vCPUs (AMD EPYC)."]}}